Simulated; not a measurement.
{"step": "CH3O* → HCHO* + H*", "face": "CoSi₂(111)", "about": "Part of a network of reactions for the thermal atomic layer deposition of CoSi2 on itself. The slab was cut from the crystal at rev-vdW-DF2's lattice (a = 5.349 Å), and is 10.7 Å thick, with its lowest 50% of atoms held and Si outermost. In rev-vdW-DF2 it had the lowest surface energy of 18 endings of 9 low-index faces that aren't polar, each in its smallest cell, at chemical potentials midway between those of the film's equilibria with its two neighbouring solids. In rev-vdW-DF2's tests of this slab with Cl, CO and an adatom, a finer k-mesh than the energies' moved an energy of adsorption by up to 0.02 eV (1.6%), a wider cell (where the site was the same) by 0.01 eV (1.2%), and more held layers by 0.09 eV (7.5%), where the percentages are of those energies' mean size.", "method": "Plane-wave PAW DFT in our DFT code. rev-vdW-DF2 made the structures and vibrations, from starts that learned potentials proposed, and r²SCAN+rVV10, optB88-vdW and RPBE are single points on those structures. optB88-vdW is close kin to rev-vdW-DF2, so their agreement shows little, and RPBE has no dispersion, so it binds large fragments too weakly. A star marks what is adsorbed. Each fragment is alone in its cell on a clean face, where a film that grows is crowded and rough. Energies are electronic, with no zero-point energy unless they say so. The slab is Co36Si72, with its lowest 54 atoms held, in a cell of 1.12 nm² by 27.5 Å, with a dipole correction. Its k-mesh is 2×2 shifted for structures and 3×3 shifted for energies, which are extrapolated from a Gaussian smearing of 0.2 eV. Each energy had a search for lower electronic states. rev-vdW-DF2's also tested for a magnet, and the other methods have spin only where it found one. Wavenumbers are with the slab held still, so by the reduced mass the stretch of a bond to one of its atoms is too low, by up to about half where that atom is much the lighter. Reactants and products are each at their lowest found, and apart, from runs that aren't among those timed here. Atoms count as bonded within 1.22 times the sum of their covalent radii plus 0.1 Å, and hollows of different stacking aren't told apart.", "search": "The learned potential PET-MAD began 18 scans and 40 guesses with the bonds half made, and refined the lowest, which it also tried at 24 other places. Another learned potential climbed from 32 copies of the lowest tops. DFT tried 1 of the lowest paths, and a lower one may exist. Moves between sites and conformers are taken to be faster than the step. One calculator jumped between all these structures, which is the likely cause of any warning on its trajectory's energy.", "known_errors": ["Against 15 barriers of small molecules on Ru, Rh, Ir and NiAl, derived from measurements (three are those of functionals that match molecular beams, one of them RPBE), the mean absolute error was 0.41 eV (46% of the mean size) in rev-vdW-DF2, 0.50 (55%) in r²SCAN+rVV10, 0.35 (39%) in optB88-vdW and 0.16 (18%) in RPBE. On average rev-vdW-DF2 put the 7 from the gas 0.56 eV (77%) too low, the 5 splittings on the surface 0.29 eV (31%) too low and the 3 recombinations 0.28 eV (22%) too high. In rev-vdW-DF2, 29 differences between them of over 0.2 eV (0.87 on average) were 58% off, and 86% had the right sign. So rev-vdW-DF2 missed our pass mark (0.2 eV and 25%, with differences under 50% off and 85% right in sign). RPBE met it. Trends between faces are barely tested. No measured case had a halogen, a precursor or a large ligand, or was on Mo or a silicide.", "A random 162 steps were searched again on PET-MAD alone, about three times as hard and from another seed. In rev-vdW-DF2 its top was over 0.1 eV lower (about 14% of a typical barrier) in 24, and that much higher in 11. Only 10 of the lower ones were converged saddles that lead to the products, and those were at most 0.5 eV lower.", "As a test of the program alone, VASP made r²SCAN+rVV10 single points on the same structures for 1099 steps of smaller fragments without spin. Its barriers differed from our DFT code's by a mean 0.004 eV (0.6% of their mean size), and by at most 0.03."], "outcome": "The top is a saddle that was converged on DFT's forces, with a negative curvature along its mode. DFT relaxations from its two sides gave the structures before and after it. Those could stop at 0.05 eV/Å, so either may be a shelf and no true minimum.", "top_above_the_reactants_eV": {"rev-vdW-DF2": 1.13, "r²SCAN+rVV10": 1.03, "optB88-vdW": 1.27, "RPBE": 1.26, "range": "0.24 eV, 20% of their mean size (0.24 eV without RPBE)"}, "reaction_energy_eV": {"rev-vdW-DF2": 0.45, "r²SCAN+rVV10": 0.31, "optB88-vdW": 0.52, "RPBE": 0.66, "range": "0.35 eV, 72% of their mean size (0.21 eV without RPBE)", "signs": "agree"}, "rates": {"about": "By transition-state theory, at kT/h over the highest in free energy of the top and the two sides, with no tunnelling, diffusion or count of equivalent paths. Where two fragments meet, a constant is per site, and is to be multiplied by both coverages. The adsorbate's atoms vibrate harmonically on a rigid slab, with imaginary modes and those under 50 cm⁻¹ raised to that, which understates the entropy of what is loosely bound.", "°C": [200, 300, 400], "forward": {"rev-vdW-DF2_zero_point_change_to_the_top_eV": -0.14, "rev-vdW-DF2_prefactor_over_the_top_at_300_°C_per_s": "3.6e+11", "log10_rate_constant_per_s": {"rev-vdW-DF2": [1.0, 2.9, 4.2], "r²SCAN+rVV10": [2.1, 3.8, 4.9], "optB88-vdW": [-0.5, 1.6, 3.1], "RPBE": [-0.3, 1.8, 3.2], "range": [2.6, 2.2, 1.8], "range_without_RPBE": [2.6, 2.2, 1.8]}}, "backward": {"rev-vdW-DF2_zero_point_change_to_the_top_eV": -0.02, "rev-vdW-DF2_prefactor_over_the_top_at_300_°C_per_s": "1.4e+13", "log10_rate_constant_per_s": {"rev-vdW-DF2": [6.1, 7.4, 8.3], "r²SCAN+rVV10": [5.6, 7.0, 7.9], "optB88-vdW": [5.4, 6.8, 7.8], "RPBE": [6.9, 8.0, 8.8], "range": [1.5, 1.2, 1.0], "range_without_RPBE": [0.7, 0.6, 0.5]}}}, "in_rev-vdW-DF2": {"apart": {"CH3O*": "O to 1 Si", "HCHO*": "C to 1 Si; O to 1 Co and 1 Si", "H*": "H to 1 Co and 1 Si"}, "along_the_path": {"before": {"eV_against_the_top_on_the_structures_mesh": -1.15, "parting_C1–H4_Å": 1.1, "bonded": "O to 1 Si"}, "top": {"eV_against_the_top_on_the_structures_mesh": 0.0, "parting_C1–H4_Å": 1.63, "bonded": "C to 1 Co and 1 Si; H to 1 Co and 1 Si; O to 1 Si"}, "after": {"eV_against_the_top_on_the_structures_mesh": -0.12, "parting_C1–H4_Å": 2.12, "bonded": "C to 1 Co and 1 Si; H to 1 Co and 1 Si; O to 1 Si"}}, "at_the_top": {"bonds_to_the_slab_Å": {"C1–Co(s)": [2.24], "C1–Si(s)": [2.38], "H4–Co(s)": [1.54], "H4–Si(s)": [1.86], "O5–Si(s)": [1.7]}, "own_bonds_Å": {"C1–H2": 1.1, "C1–H3": 1.1, "C1–O5": 1.4}, "bader_charge_e": -0.99, "bader_charges_e": {"C1": 0.36, "H2": 0.04, "H3": 0.05, "H4": -0.17, "O5": -1.28}, "work_function_eV": {"clean": 5.15, "with_it": 4.95}, "d_band_centre_of_the_bonded_atoms_when_clean_eV": -1.26, "largest_move_of_a_slab_atom_Å": 0.31, "wavenumbers_cm-1": "700i 147 176 225 381 546 599 817 975 1157 1195 1415 1785 2896 2971", "structure_Å": "C1 0.00 0.00 1.71; H2 -0.50 0.98 1.73; H3 0.68 -0.08 2.58; H4 1.41 -0.36 0.99; O5 -0.90 -1.08 1.70; Co(s) 0.80 0.02 -0.38; Si(s) -1.18 -1.21 0.03; Si(s) 2.79 -1.14 0.00"}}, "run_times": ["a search for a fragment's poses with the learned potential PET-MAD (113 atoms): 335 s on 16 vCPUs (AMD EPYC).", "a search for a step's saddles with the learned potential PET-MAD (113 atoms): 2,702 s on 16 vCPUs (AMD EPYC).", "rev-vdW-DF2 search for a saddle and its ends in our DFT code, with the learned potential PET-MAD choosing the steps (113 atoms): 755 s on 16 vCPUs (AMD EPYC).", "rev-vdW-DF2 relaxation of a slab in our DFT code (108 atoms): 32 s on 16 vCPUs (AMD EPYC).", "rev-vdW-DF2 single point on a slab in our DFT code, with a search for lower electronic states, 3 runs (108 to 113 atoms): 19 to 399 s each on 16 vCPUs (AMD EPYC).", "r²SCAN+rVV10 single point on a slab in our DFT code, with a search for lower electronic states, 2 runs (108 to 113 atoms): 115 to 203 s each on 16 vCPUs (AMD EPYC).", "optB88-vdW single point on a slab in our DFT code, with a search for lower electronic states, 2 runs (108 to 113 atoms): 45 to 98 s each on 16 vCPUs (AMD EPYC).", "RPBE single point on a slab in our DFT code, with a search for lower electronic states, 2 runs (108 to 113 atoms): 34 to 60 s each on 16 vCPUs (AMD EPYC).", "searches for saddles and their ends with a learned potential, and not DFT (113 atoms): 27 s on one shared H100.", "rev-vdW-DF2 force constants of an adsorbate by finite differences in our DFT code (113 atoms): 701 s on 16 vCPUs (AMD EPYC)."]}